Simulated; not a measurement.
{"material": "amorphous Si₅₂Al₂₄B₂₄ oxide", "family": "silicate glasses and oxynitrides", "design": {"base": "Si", "second": "Al", "second_percent": 24, "third": "B", "third_percent": 24, "fourth": null, "fourth_percent": 0, "nitrogen": 0}, "nominal_atomic_percent": {"Al": 8.7, "B": 8.7, "O": 63.77, "Si": 18.84}, "method": "One cell of this glass, which learned potentials quenched from the melt and DFT then relaxed. One cell's values scatter about the glass's. Springs kept the hot anions from pairing. So fast a quench leaves more disorder than a real glass has, and the composition may really crystallise or unmix. VASP then calculated the cells in r²SCAN+rVV10 at one k-point, without spin. A cell counts as relaxed if no force is over 0.15 eV/Å. A learned potential proposes how the ions follow a strain or a field, and directions in which it slides are pinned. That can leave one cell's modulus a fifth too high. The moduli are Voigt's averages, an upper bound. Neighbours are counted within 1.32 times the cation's usual distance to its three nearest anions, and their means are over the cations. The mean bond length averages each kind of bond's median. The formation energy is from the elements' crystals and molecules, whose runs had their own cutoff and k-meshes, with no correction. The electrons' responses are plain r²SCAN's. The spectrum is of independent electrons on a finer mesh, with the empty bands raised by HSE06's shift. Tauc's line is fitted where α is 30,000 to 200,000 per cm, and no gap is given where it ends well below the cells' lowest transitions. The index is at 633 nm, from ε∞ in a finite field, with that spectrum's dispersion.", "check_against_measurements": {"summary": "Against measurements on dense films and bulk glasses of oxides and oxynitrides, this method's mean error, and its root-mean-square error in a change, were: density 1% low and 5% (45 cases); Young's modulus 18% low and 21% (29 cases); index 1% high and 3% (34 cases); dielectric constant κ 3% low and 37% (76 cases); Tauc gap 13% low and 23% (31 cases, and 1 with no value). Over amorphous materials of all sorts, they were 1% high and 2% for 50 bond lengths, and 1% high and 13% for 53 coordination numbers. No formation energy or thermal conductivity was compared.", "properties": {"density": {"bar": "met", "least_change_taken_as_resolved": "12%"}, "Young's modulus": {"bar": "missed, with an error in a change of 21% (23% among films), against a bar of 11% and 64% for predicting no change", "least_change_taken_as_resolved": "26%"}, "refractive index": {"bar": "missed, with an error in a change of 4.1% among films, against a bar of 3.5% and 19% for predicting no change", "least_change_taken_as_resolved": "7%"}, "dielectric constant κ": {"bar": "missed, with an error in a change of 37% (45% among films), against a bar of 15% and 90% for predicting no change", "least_change_taken_as_resolved": "45%"}, "Tauc gap": {"bar": "missed, with an error in a change of 23%, against a bar of 9% and 39% for predicting no change", "least_change_taken_as_resolved": "26%"}, "mean bond length": {"bar": "missed, with an error in a change of 2.7% among films, against a bar of 2% and 22% for predicting no change", "least_change_taken_as_resolved": "4%"}, "mean coordination number": {"bar": "missed, with an error in a change of 13% (15% among films), against a bar of 10% and 69% for predicting no change", "least_change_taken_as_resolved": "17%"}}}, "atoms_in_the_cell": {"Al": 9, "B": 9, "O": 65, "Si": 19}, "density_g_per_cm3": 2.258, "youngs_modulus_gpa": 54.671, "mean_coordination": 3.757, "mean_bond_length_angstrom": 1.601, "formation_energy_ev_per_atom": -2.874, "static_dielectric_constant": 4.339, "refractive_index": 1.499, "tauc_gap_ev": 6.705, "bulk_modulus_gpa": 39.192, "shear_modulus_gpa": 21.566, "electronic_dielectric_constant": 2.22, "hse06_gap_between_levels_at_gamma_ev": 5.257, "failures": [], "structure_from_the_learned_potential": {"cubic_cell_side_angstrom": 11.198, "positions_angstrom": {"Al": [[5.542, 8.387, 1.68], [9.242, 2.969, 2.412], [10.729, 8.279, 11.188], [10.018, 0.836, 7.489], [1.771, 6.987, 0.111], [5.456, 10.878, 3.742], [7.988, 7.093, 4.488], [1.009, 2.858, 9.049], [8.056, 9.485, 2.381]], "B": [[5.458, 1.231, 9.285], [8.503, 7.495, 1.006], [4.868, 10.384, 10.734], [3.429, 3.368, 7.452], [9.928, 9.03, 4.526], [9.953, 4.386, 8.827], [1.196, 0.252, 8.925], [4.528, 8.302, 6.899], [10.011, 5.529, 2.931]], "O": [[8.853, 2.136, 0.986], [7.009, 2.786, 6.127], [2.196, 6.945, 1.79], [4.768, 9.6, 0.493], [9.978, 7.121, 7.848], [1.046, 2.706, 10.782], [0.334, 6.038, 5.958], [1.3, 0.639, 3.882], [8.922, 6.108, 3.391], [2.171, 1.167, 1.418], [6.451, 1.049, 4.18], [3.565, 9.064, 7.486], [8.825, 10.899, 1.875], [8.822, 2.035, 7.822], [5.024, 2.346, 9.911], [5.299, 7.587, 9.771], [9.342, 10.527, 7.987], [4.958, 11.19, 9.755], [1.06, 2.809, 5.342], [8.106, 6.485, 6.073], [4.996, 6.886, 1.023], [6.836, 3.677, 8.637], [2.458, 2.759, 8.127], [5.801, 8.298, 7.352], [1.186, 8.579, 11.022], [1.896, 9.497, 2.854], [11.167, 4.042, 8.417], [10.318, 8.287, 5.569], [3.065, 6.303, 10.418], [1.761, 7.43, 4.272], [3.926, 0.272, 3.194], [1.542, 10.603, 7.955], [8.665, 8.794, 3.996], [7.227, 9.402, 9.273], [5.339, 4.986, 10.404], [8.629, 0.115, 10.442], [9.845, 4.624, 1.759], [4.236, 7.535, 5.777], [10.477, 2.31, 3.433], [9.666, 8.913, 10.039], [4.366, 4.154, 8.064], [1.777, 0.284, 10.147], [1.86, 9.883, 5.52], [3.59, 3.194, 6.074], [0.077, 5.538, 3.387], [10.505, 0.923, 5.789], [1.13, 8.115, 7.338], [10.759, 9.944, 3.967], [6.283, 1.206, 8.204], [7.937, 3.226, 3.603], [5.282, 9.712, 5.004], [0.233, 1.223, 8.587], [11.148, 6.352, 0.046], [7.355, 8.154, 1.344], [10.927, 0.548, 0.575], [2.353, 4.96, 4.587], [9.628, 8.179, 1.418], [9.018, 4.782, 7.91], [6.293, 9.853, 2.587], [2.936, 2.665, 3.525], [6.344, 7.369, 4.012], [8.53, 6.325, 0.331], [7.52, 6.824, 8.649], [9.63, 4.369, 10.198], [4.14, 8.197, 3.143]], "Si": [[4.639, 6.432, 10.736], [8.59, 6.292, 7.578], [2.499, 7.972, 2.922], [2.05, 9.392, 7.063], [7.307, 2.435, 7.731], [0.082, 1.728, 4.664], [5.076, 8.186, 4.553], [2.507, 3.4, 4.91], [1.118, 5.976, 4.553], [7.153, 2.351, 4.626], [1.142, 1.216, 0.162], [9.287, 0.624, 0.649], [2.691, 1.194, 2.916], [11.052, 7.391, 6.711], [8.744, 10.037, 9.399], [9.849, 5.375, 0.205], [5.368, 3.855, 9.295], [6.483, 8.045, 8.796], [1.155, 10.159, 4.115]]}}, "structure_relaxed_by_dft": {"cubic_cell_side_angstrom": 11.206, "positions_angstrom": {"Al": [[5.547, 8.397, 1.688], [9.254, 2.969, 2.403], [10.745, 8.299, 11.206], [10.029, 0.837, 7.487], [1.766, 6.994, 0.116], [5.457, 10.89, 3.748], [7.99, 7.098, 4.485], [1.006, 2.849, 9.049], [8.058, 9.497, 2.383]], "B": [[5.475, 1.233, 9.298], [8.508, 7.508, 1.004], [4.864, 10.386, 10.754], [3.432, 3.359, 7.467], [9.928, 9.036, 4.525], [9.962, 4.388, 8.824], [1.188, 0.24, 8.937], [4.532, 8.323, 6.905], [10.025, 5.537, 2.932]], "O": [[8.867, 2.145, 0.969], [7.029, 2.769, 6.138], [2.194, 6.957, 1.793], [4.76, 9.598, 0.501], [9.98, 7.12, 7.852], [1.039, 2.702, 10.785], [0.307, 6.038, 5.94], [1.298, 0.644, 3.886], [8.948, 6.132, 3.395], [2.166, 1.167, 1.425], [6.454, 1.049, 4.182], [3.561, 9.092, 7.471], [8.817, 10.911, 1.862], [8.847, 2.04, 7.845], [5.038, 2.35, 9.924], [5.307, 7.592, 9.785], [9.349, 10.534, 7.981], [4.988, 11.203, 9.79], [1.058, 2.817, 5.339], [8.104, 6.495, 6.072], [5.002, 6.893, 1.033], [6.847, 3.68, 8.648], [2.466, 2.747, 8.153], [5.801, 8.329, 7.375], [1.194, 8.592, 11.043], [1.9, 9.51, 2.859], [11.183, 4.046, 8.422], [10.313, 8.305, 5.58], [3.066, 6.313, 10.433], [1.759, 7.439, 4.277], [3.921, 0.257, 3.203], [1.505, 10.577, 7.978], [8.663, 8.798, 3.992], [7.247, 9.398, 9.298], [5.344, 4.994, 10.418], [8.646, 0.122, 10.435], [9.848, 4.627, 1.757], [4.252, 7.537, 5.787], [10.501, 2.309, 3.411], [9.695, 8.93, 10.044], [4.373, 4.15, 8.076], [1.774, 0.281, 10.159], [1.845, 9.904, 5.526], [3.582, 3.189, 6.087], [0.089, 5.543, 3.371], [10.511, 0.922, 5.785], [1.136, 8.097, 7.321], [10.764, 9.944, 3.958], [6.307, 1.203, 8.223], [7.963, 3.21, 3.606], [5.281, 9.718, 5.007], [0.231, 1.22, 8.587], [11.153, 6.365, 0.054], [7.357, 8.162, 1.351], [10.935, 0.541, 0.577], [2.355, 4.965, 4.595], [9.632, 8.204, 1.415], [9.022, 4.784, 7.908], [6.295, 9.86, 2.595], [2.937, 2.661, 3.533], [6.348, 7.373, 4.007], [8.541, 6.334, 0.331], [7.52, 6.824, 8.648], [9.641, 4.38, 10.199], [4.14, 8.206, 3.146]], "Si": [[4.642, 6.44, 10.753], [8.59, 6.293, 7.575], [2.5, 7.984, 2.927], [2.036, 9.395, 7.065], [7.327, 2.436, 7.744], [0.081, 1.735, 4.659], [5.079, 8.189, 4.555], [2.511, 3.402, 4.913], [1.12, 5.979, 4.549], [7.16, 2.349, 4.63], [1.139, 1.215, 0.168], [9.295, 0.627, 0.641], [2.694, 1.193, 2.922], [11.049, 7.39, 6.706], [8.761, 10.046, 9.402], [9.857, 5.376, 0.205], [5.377, 3.86, 9.308], [6.49, 8.05, 8.808], [1.149, 10.174, 4.113]]}}, "run_times": ["melt and quench on the learned potential PET-MAD-S 1.6 (with VASP's single points, to correct its pressure), 6 runs (97 to 102 atoms): 5,698 to 8,266 s each on 4 vCPUs (AMD EPYC).", "r²SCAN+rVV10 relaxation in VASP, 6 runs (97 to 102 atoms): 271 to 1,022 s each on 16 vCPUs (AMD EPYC, Intel Xeon).", "r²SCAN response to a field in VASP, 4 runs (97 to 102 atoms): 1,502 to 1,947 s each on 16 vCPUs (AMD EPYC).", "r²SCAN response to a field in VASP (again, by damped steps, as the Born charges had missed their sum rule), 2 runs (102 atoms): 1,101 to 1,781 s each on 16 vCPUs (AMD EPYC, Intel Xeon).", "r²SCAN+rVV10 force constants in VASP, 4 runs (97 to 102 atoms): 395 to 648 s each on 16 vCPUs (AMD EPYC, Intel Xeon).", "r²SCAN+rVV10 elastic constants in VASP, 6 runs (97 to 102 atoms): 654 to 1,564 s each on 16 vCPUs (AMD EPYC, Intel Xeon).", "HSE06 levels in VASP, 4 runs (97 to 102 atoms): 77 to 169 s each on 16 vCPUs (AMD EPYC, Intel Xeon).", "r²SCAN optical spectrum in VASP, 4 runs (97 to 102 atoms): 360 to 585 s each on 16 vCPUs (AMD EPYC, Intel Xeon)."]}